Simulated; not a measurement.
{"formula": "Bi2S3", "space_group": "Pnma", "property": "an insulator's band gap by Slater's half-occupation idea, a semilocal stand-in for GW", "method": {"name": "the DFT-1/2 method, starting from the crystal as relaxed in r²SCAN+rVV10", "program": "VASP 6.6.1; Quantum ESPRESSO 7.5 for the free atoms' tabulated potentials", "run_in": "PBEsol-1/2", "in_general": "Ferreira, Marques and Teles's method (2008) adds to PBEsol the change in an atom's potential on losing half an electron, cut off to give the widest gap. It is self-consistent, without spin–orbit coupling. Against Tran and Blaha's measured gaps (2017), ours average 0.3 eV too wide for 32 semiconductors (at worst 1.0), and too narrow for five wide-gap oxides (0.5), seven wide-gap halides (1.0), and copper(I) oxide and halides (0.9). Quantum ESPRESSO's atomic code gives that change in the potential, and VASP the levels. Our own scripts trim the change, add it to the PAW data, choose the shells and radii, and find the band edges.", "caveats": ["Its base functional and its rule for d shells were kept here partly because the alternatives overshot measured gaps further, and this crystal may have been among those compared."]}, "notes": ["In plain PBEsol, the valence top's projection on the atoms' orbitals is 79% S p and 13% Bi s. Half an electron was taken from S 3p."], "caution": "Some of these results are doubtful; see the notes after them.", "structure": {"cell": {"a": 11.361, "b": 3.987, "c": 11.076}, "sites": [["Bi", "4c", 0.0132, 0.25, 0.1742], ["Bi", "4c", 0.3393, 0.25, 0.9672], ["S", "4c", 0.0491, 0.25, 0.6286], ["S", "4c", 0.2141, 0.25, 0.3067], ["S", "4c", 0.3784, 0.25, 0.5573]], "relaxed_in": "r²SCAN+rVV10", "starting_structure": "a measured one from the Crystallography Open Database"}, "values": {"band_gap_in_PBEsol-1/2_in_eV": 2.45, "excess_of_the_least_direct_gap_over_the_band_gap_in_PBEsol-1/2_in_eV": 0.06}, "notes_on_the_results": {"notes": ["Band gap in PBEsol-1/2, by VASP, on the structure that r²SCAN+rVV10 gave: 2.45 eV, indirect, from a point near k = (0.33, 0, 0) to a point near k = (0, 0, 0.17). At their nearest, the two edges' k-points lie 0.21 Å⁻¹ apart. The least direct gap is 2.51 eV, at a point near k = (0, 0, 0.17). Here k is in the reciprocal axes of the conventional cell.", "The radius was scanned on a coarser k-mesh, where plain PBEsol gives a gap of 1.28 eV. With S 3p's potential cut off at 1.57, 1.83 and 2.14 Å, the gap is 2.24, 2.44 and 2.33 eV, so 1.87 Å was taken, at the peak of a curve through those.", "With the correction, Bi 6s holds 19% of the top on that mesh, short of the quarter from which a shell is corrected. Correcting it too would give 2.55 eV there, in place of 2.44. That threshold is only a convention, and a like crystal may fall on its other side.", "With the correction, the projection is 76% S p and 19% Bi s at the valence top, and 68% Bi p and 18% S s at the conduction bottom. The tin and lead chalcogenides that we tested have such a top too, and their gaps came out too wide by about 0.6 eV or more, partly for want of spin–orbit coupling.", "Band gap in r²SCAN+rVV10 itself, by our DFT code in the ground state: 1.60 eV, indirect, from a point near k = (0.33, 0, 0) to Γ."], "on_the_method": {"caveats": ["With the correction, the projection is 76% S p and 19% Bi s at the valence top, and 68% Bi p and 18% S s at the conduction bottom. The tin and lead chalcogenides that we tested have such a top too, and their gaps came out too wide by about 0.6 eV or more, partly for want of spin–orbit coupling."]}}, "run_times": {"this_calculation": ["VASP, PBEsol-1/2 ground state and band-edge search, with the coarser runs that choose the correction (20 atoms, 20 k-points): 18 min on 16 vCPUs (AMD EPYC)."]}}